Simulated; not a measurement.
{"formula": "Li2Mn2Cl7", "space_group": "C2/m", "property": "magnetic ground state among collinear orders", "method": {"name": "r²SCAN+U+rVV10 (U = 1.7 eV on Mn)", "program": "dft", "known_error": "On oxides and halides with a U in our tests, it told rightly whether a magnet has a net moment or is an antiferromagnet in 158 of 184, missed measured ordered moments by 0.3 μB on average, and gave an order to 10 of 11 that really have none. Its competing phases and elements may have used any of our builds. Put on one zero, their energies agreed within 0.13 meV per atom in nine of ten, but about one magnetic run in fifty ended in another state."}, "notes": ["The moments are spins alone, and a site's is that within a sphere whose radius is about 0.4 of its atom's shortest bond.", "A label such as Cl1 counts that element's sites, in the structure's order.", "In our tests on five chlorides and bromides, the gap in r²SCAN with a U was up to 1.5 eV too narrow."], "caution": "Some of these results are doubtful; see the notes after them.", "values": {"magnetic_order": "antiferromagnetic", "kind_of_order_is_decided_in_this_method": true, "net_moment_μB_per_formula_unit": 0.0, "site_moments_μB": {"Mn": [4.08, -4.08], "Cl1": [0.05, -0.05], "Cl2": [0.03, -0.03]}, "list_of_orders": [{"order": "the ground state's order (spins opposed in all of the Mn–Mn pairs at 3.51 Å, none at 4.68 Å, half at 5.77 Å and half at 5.96 Å)", "energy_meV_per_magnetic_atom": -4.4}, {"order": "spins opposed in all of the Mn–Mn pairs at 3.51 Å, none at 4.68 Å, all at 5.77 Å and half at 5.96 Å", "energy_meV_per_magnetic_atom": -2.8}, {"order": "spins opposed in all of the Mn–Mn pairs at 3.51 Å, none at 4.68 Å, none at 5.77 Å and half at 5.96 Å", "energy_meV_per_magnetic_atom": -2.8}, {"order": "parallel spins", "energy_meV_per_magnetic_atom": 0}, {"order": "spins opposed in all of the Mn–Mn pairs at 3.51 Å, all at 4.68 Å, all at 5.77 Å and none at 5.96 Å", "energy_meV_per_magnetic_atom": 181}]}, "structure": {"cell": {"a": 7.473, "b": 11.383, "c": 6.312, "beta": 92.88}, "sites": [["Li", "4g", 0, 0.2791, 0], ["Mn", "4i", 0.2873, 0, 0.3692], ["Cl", "2c", 0, 0, 0.5], ["Cl", "4i", 0.4081, 0, 0.7397], ["Cl", "8j", 0.2443, 0.1876, 0.2281]], "relaxed_in": "r²SCAN+U+rVV10 (U = 1.7 eV on Mn)", "starting_structure": "a calculated one from the Alexandria database"}, "ground_state": {"method": "r²SCAN+U+rVV10", "program": "dft", "energy_above_hull_meV_per_atom": 90}, "notes_on_the_results": {"notes": ["By their coarse meshes of k-points, the list's energies can be several meV off.", "Spins are opposed in all of the Mn–Mn pairs at 3.51 Å and in none at 4.68 Å. The pairs that Cl bridges at over 140° are Mn–Cl–Mn at 4.68 Å (180°), all parallel.", "This is the lowest state found from 14 collinear starts. The list's distances and energies, per Mn, are from rougher runs with fewer k-points, on the structure relaxed from parallel spins. With the full k-points, and relaxed only where that promised a gain, this state lies 4.5 meV per Mn below parallel spins. Relaxing this order promised next to no gain, so its structure is the one to which the parallel start relaxed. The list leaves out further states, from +0.2 up. In the list, the state at +181 is a metal."]}}